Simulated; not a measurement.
{"formula": "LaRhIrGa2", "space_group": "P4/nmm", "property": "orbital make-up of the electronic states", "method": {"name": "r²SCAN, with Löwdin's projections of the states", "program": "our DFT code", "known_error": "In our tests on 61 crystals, our DFT code and VASP agreed within 0.05 eV on a centre and 1 point on a share nine times in ten, but another choice of orbitals often changes a share by 10 to 60% of itself, and typically moves a centre by 0.1 eV, or by 0.3 for an early metal's d and 0.7 for a metal's p."}, "notes": ["Our DFT code projects the states on free atoms' orbitals, made orthogonal by Löwdin's method, and our own script averages over energy, so counts and shares are approximate.", "A shell's centre is the mean energy of the middle 80% of its filled states, over all its element's atoms, and its marks are the means around their 10% and 90% points. Its count includes its share of the bonds, so a formally empty shell has one too.", "Energies are from the Fermi level, and states are counted down to −12 eV, or −17 for La 5d, Ga 4s and Ga 4p. A shell may have gaps between its marks, so its centre is a mean and needn't be a level. Weight in a distant band can pull a mark far out, and the centre too.", "Densities of states are of both spins, and are converged to about 5%, except beside narrow peaks and in dips. Those at the Fermi level are averaged over about 0.1 eV, so beside a steep edge they take in its tail.", "The rest of the states lies in shells that aren't named, such as most elements' outer s, or in no orbital, as between the atoms. Most metals' empty p shells aren't projected on, so their neighbours' counts and shares take in part of that weight.", "The d shell of La is wide enough to take in part of the neighbours' states, so its weight in the filled states and at the Fermi level can be too high.", "The f shell of La is empty in the free atom, so its count is mixed in from other states, and its weight in the filled states and at the Fermi level depends much on the projection.", "These states are calculated without spin–orbit coupling, which would split Ir 5d."], "structure": {"origin_choice": 2, "cell": {"a": 4.328, "c": 10.08}, "sites": [["La", "2c", 0.25, 0.25, 0.2414], ["Rh", "2a", 0.75, 0.25, 0], ["Ir", "2c", 0.25, 0.25, 0.6308], ["Ga", "2b", 0.75, 0.25, 0.5], ["Ga", "2c", 0.25, 0.25, 0.8797]], "relaxed_in": "r²SCAN", "starting_structure": "a calculated one from the Open Quantum Materials Database"}, "values": {"filled_shells": {"La 5d": {"electrons_per_atom": 1.9, "centre_eV": -2.92, "lower_mark_eV": -7.0, "upper_mark_eV": -0.4}, "La 4f": {"electrons_per_atom": 0.2, "centre_eV": -1.95, "lower_mark_eV": -4.4, "upper_mark_eV": -0.3}, "Rh 4d": {"electrons_per_atom": 8.4, "centre_eV": -2.49, "lower_mark_eV": -4.2, "upper_mark_eV": -1.3}, "Ir 5d": {"electrons_per_atom": 8.1, "centre_eV": -2.57, "lower_mark_eV": -4.4, "upper_mark_eV": -1.3}, "Ga 4s": {"electrons_per_atom": 1.1, "centre_eV": -6.91, "lower_mark_eV": -8.6, "upper_mark_eV": -2.6}, "Ga 4p": {"electrons_per_atom": 2.0, "centre_eV": -3.17, "lower_mark_eV": -6.1, "upper_mark_eV": -0.6}}, "states_at_the_fermi_level_per_eV_per_atom": 0.44, "mean_states_per_eV_per_atom_in_ranges_from_the_fermi_level": {"−1.5 to 0 eV": 0.52, "−0.3 to 0 eV": 0.5, "0 to 0.3 eV": 0.51, "0 to 1.5 eV": 0.6}, "shares_at_the_fermi_level_percent": {"Ga 4p": 31, "Ir 5d": 23, "La 5d": 22, "Rh 4d": 9, "Ga 4s": 5, "La 4f": 3, "the rest": 7}, "states_at_the_fermi_level_per_eV_per_atom_of_its_element": {"La 5d": 0.48, "La 4f": 0.075, "Rh 4d": 0.2, "Ir 5d": 0.51, "Ga 4s": 0.053, "Ga 4p": 0.34}}, "ground_state": {"method": "r²SCAN", "program": "our DFT code", "energy_above_hull_meV_per_atom": 0, "magnetic_order": "none"}, "notes_on_the_results": {"notes": ["Within 1.5 eV of the Fermi level the density of states, per eV and atom and averaged over about 0.1 eV, is highest (0.92) at the lower end of that range. Within 1.5 eV of the Fermi level it is lowest (0.32) at −0.75 eV."]}, "run_times": {"this_property": ["Our DFT code, r²SCAN single point with density of states (10 atoms, 256 k-points, 1,575-point k-mesh for the density of states): 18 s on 16 vCPUs (AMD EPYC)."]}}